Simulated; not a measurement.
{"formula": "MnV2O4", "space_group": "Fd-3m", "property": "relaxed structure and ground state", "method": {"name": "r²SCAN+D3", "program": "dft", "in_general": "The crystal is relaxed with density functional theory in a plane-wave PAW code, using r²SCAN+D3, with spin. That is r²SCAN, a meta-GGA functional, with the D3(BJ) correction for dispersion forces. DFT starts from a learned potential's guess (PET-MAD or PET-OMat) where that lies near the starting structure, and from the starting structure too where the guess goes far. A few collinear magnetic orders are tried wherever a moment survives, and the relaxation keeps the starting symmetry unless such an order lowers it. All this is at 0 K, for perfectly ordered crystals, without zero-point energy, spin–orbit coupling or a Hubbard U. D3 adds an attraction between pairs of atoms, whose strength goes by their elements and their numbers of neighbours. It is used with Becke–Johnson damping and without its three-body term. D4 has one, but its pair terms differ too, since they depend on charges and have other fitted numbers. In the binding between layers, chains or molecules, that difference outweighed the triples in about half of 38 crystals that we compared. For some elements the pairs' strength can change abruptly with the number of neighbours, which put steps of up to 75 meV per atom in the energies of their measured crystals as we scaled the cells. Such steps turned up with Cr, Mn, Fe, Co, Ni, Ge, Mo, Tc, Ru, Pd, In, Sn, W, Re, Tl and Pb, though seldom with some of them."}, "notes": ["The dispersion term of r²SCAN+D3 can change abruptly with an atom's number of neighbours. As we scaled measured crystals' cells, this put steps of up to 75 meV per atom in the energies of some with Mn. We didn't check this crystal or its elements' references for such a step. One could make its cell and energy wrong."], "caution": "Some of these results are doubtful; see the notes after them.", "structure": {"origin_choice": 2, "cell": {"a": 8.438}, "sites": [["Mn", "8a", 0.125, 0.125, 0.125], ["V", "16d", 0.5, 0.5, 0.5], ["O", "32e", 0.2617, 0.2617, 0.2617]], "relaxed_in": "r²SCAN+D3", "starting_structure": "a measured one from the Crystallography Open Database", "before_relaxation": {"space_group": "Fd-3m", "origin_choice": 2, "cell": {"a": 8.52}, "sites": [["Mn", "8a", 0.125, 0.125, 0.125], ["V", "16d", 0.5, 0.5, 0.5], ["O", "32e", 0.2633, 0.2633, 0.2633]]}}, "values": {"volume_Å3_per_atom": 10.73, "density_g_per_cm3": 4.88, "formation_energy_eV_per_atom": -2.494, "band_gap_eV": 0.2, "least_direct_gap_eV": 0.53, "magnetic_order": "ferrimagnetic", "net_spin_moment_μB_per_formula_unit": 3.0, "largest_atomic_spin_moment_μB": 3.86}, "measured": ["Measured at an unlisted temperature: a = 8.520 Å (Comptes Rendus Hebdomadaires des Seances de l'Academie des Sciences 255, 2244, 1962; COD 9014940). The relaxed volume is 2.9% smaller. In the measured cell, the relaxed fractional coordinates put every atom within 0.03 Å of its measured place."], "notes_on_the_results": {"notes": ["Relaxed MnV₂O₄: space group Fd-3m, 14 atoms in the primitive cell, 10.73 Å³ per atom, 4.88 g/cm³", "Neighbours: Mn has 4 O at 2.00 Å [MnO₄ tetrahedron]. V has 6 O at 2.02 Å [VO₆ octahedron, angles 84 to 96°]. O has 1 Mn at 2.00 Å and 3 V at 2.02 Å. The shortest V–V distance is 2.98 Å, Mn–V 3.50 Å and Mn–Mn 3.65 Å.", "Formation energy: −2.494 eV per atom, from antiferromagnetic δ-Mn (space group Im-3m, not its usual form), bcc V (space group Im-3m) and O₂ molecules.", "D3's coefficients for Mn aren't steady in this crystal. As its lengths go from 85% to 102%, their change moves D3's energy by 30 meV per atom, by the program s-dftd3. In our tests of HSE06+D3, crystals in which it moved by over 8 meV per atom typically came out 2% larger in volume than in r²SCAN+rVV10, and others 3% smaller. So this cell and its energy may be false.", "Magnetism: undecided, since the states that were compared may fill their orbitals differently. The results here are for the one that ends lowest, which is ferrimagnetic, with a net moment of 3.00 μB per formula unit (μ₀M = 0.466 T). Spins are opposed in half of the V–V pairs at 2.98 Å and in 3/4 of the Mn–V pairs at 3.50 Å. The moments within atomic spheres, whose radii are about 0.4 of each atom's shortest bond and so grow with it, are Mn 3.86; V 1.51 and −1.41; O 0.05 and 0.02 μB.", "This is the lowest state found from 11 collinear starts. On the structure relaxed from parallel spins, rougher runs with fewer k-points give the states these energies in meV per Mn or V atom, by the share of pairs that are opposed: this order (half of V–V at 2.99 Å and 3/4 of Mn–V at 3.51 Å), −64; Mn opposed to V (none of V–V at 2.99 Å and all of Mn–V at 3.51 Å), −53; 7/12 of V–V at 2.99 Å and 3/8 of Mn–V at 3.51 Å, −47; parallel, 0. With each relaxed and with the full k-points, this state lies 68 meV per Mn or V atom below parallel spins. The list leaves out further states, from −30 up.", "This order drops a symmetry axis through the V ions, whose partly filled d level can then take a filling of its orbitals that parallel spins may have missed. So its difference from parallel spins may not be a coupling of the spins and isn't counted as one, and the order is in doubt.", "This order strains the crystal by up to 0.5% and shifts atoms by up to 0.02 Å, which is averaged out in the structure above. Before that averaging, Mn has 4 O (3 at 1.99 and 1 at 2.03 Å).", "Band gap (r²SCAN+D3): 0.20 eV, indirect, from L to a point near k = (0.77, 0.53, 0.15). Both edges belong to the minority spin. The least direct gap within one spin is 0.53 eV, at a point near k = (0.93, 0.48, 0.04). Here k is in the reciprocal axes of the conventional cell."], "on_the_method": {"caveats": ["This order drops a symmetry axis through the V ions, whose partly filled d level can then take a filling of its orbitals that parallel spins may have missed. So its difference from parallel spins may not be a coupling of the spins and isn't counted as one, and the order is in doubt.", "D3's coefficients for Mn aren't steady in this crystal. As its lengths go from 85% to 102%, their change moves D3's energy by 30 meV per atom, by the program s-dftd3. In our tests of HSE06+D3, crystals in which it moved by over 8 meV per atom typically came out 2% larger in volume than in r²SCAN+rVV10, and others 3% smaller. So this cell and its energy may be false.", "D3's coefficients change steeply with this crystal's size, which may have given it a false cell, energy, modulus or magnetic order."]}}, "run_times": {"this_calculation": ["r²SCAN+D3 single point, 7 runs (14 atoms, spin-polarised): from 6 s (5×5×5 k-mesh, light settings) to 18 s (9×9×9 k-mesh) on 4 vCPUs, summing to 63 s.", "r²SCAN+D3 single point, 4 runs (spin-polarised): from 5 s (14 atoms, 864 k-points) to 1.8 min (28 atoms, 432 k-points) on 16 vCPUs, summing to 2.5 min.", "r²SCAN+D3 relaxation, 4 runs (spin-polarised): from 7 s (14 atoms, 7×7×7 k-mesh, 5 steps) to 28 s (28 atoms, 64 k-points, 7 steps) on 16 vCPUs, summing to 53 s.", "r²SCAN+D3 single point, 6 runs (spin-polarised, light settings): from 13 s (14 atoms, 5×5×5 k-mesh) to 36 s (28 atoms, 64 k-points) on 4 vCPUs (AMD EPYC), summing to 2.3 min.", "r²SCAN+D3 single point (28 atoms, 64 k-points, spin-polarised, light settings): 16 s on 16 vCPUs (AMD EPYC).", "r²SCAN+D3 single point with band energies, 3 runs (14 atoms, 864 k-points, spin-polarised): from 11 s (bands at 48 k-points) to 17 s (bands at 102 k-points) on 16 vCPUs (AMD EPYC), summing to 39 s.", "s-dftd3, D3 dispersion energies at several volumes (14 atoms): 1 s on 4 vCPUs (Intel Xeon).", "Together these used 82 vCPU-minutes."]}}